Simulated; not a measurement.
{"title": "The binding of Mn–H pairs in Ru", "host": {"structure": "hexagonal close-packed", "space_group": "P6_3/mmc (194)", "sites_in_the_supercell": 96, "its_shortest_side_Å": 10.8}, "method": "Plane-wave PAW DFT in VASP 6.6.1, at 0 K and with no zero-point energy, in one periodic supercell of the ideal crystal. The learned potential PET-MAD proposed starts, and r²SCAN relaxed them. PBEsol and RPBE are single points on those structures, scaled to each one's own volume, and might themselves prefer others. All three share r²SCAN's corrections for a denser k-mesh and for elastic images. Relaxations were at a fixed lattice, at 420 eV on a 3×3×2 shifted mesh. The pairs' began shaken, and any symmetry that they nearly ended with was then made exact. The guests' values are from final single points at 500 eV, on a 4×4×4 shifted mesh, with Gaussian smearing of 0.2 eV extrapolated to none. The denser mesh is 6×6×6 shifted, with r²SCAN's density held, so VASP warns of its stress and forces, which aren't used. The ratios of the host's axes are r²SCAN's in our DFT code, another code. The potential relaxed 35 placings of the pair, and r²SCAN 4 of those: the nearest few, and the potential's lowest. So a lower form, or a bound one further apart, can have been missed. Sites are compared without the correction for images, with a replaced atom going to the bulk. Alone, Mn was relaxed with spin. The pairs were relaxed with spin, from one set of starting moments. A run with spin began with a few cycles of PBEsol+U, which aren't meant to converge, so that its moments started full. No value has a U.", "definitions": "A binding energy is the total energy of the two lone guests' cells, less that of the pair's cell and the perfect one, so it's positive where they attract. It's corrected for each cell's elastic energy with its periodic images, by point dipoles in an anisotropic continuum, from r²SCAN's stresses and stiffness in all three methods. Each guest is on the site that r²SCAN found lowest for it alone, of those listed as tried, and may shift in a pair. Only the lowest place of each sort is given, and another, such as a second kind of void, can lie within 0.03 eV. The host lacks only the atoms that the guests replace. No further vacancy, antisite or third guest takes part, and nothing precipitates, though any of those may lie far lower. Spins are collinear, with no spin–orbit coupling. A relaxation volume is that by which the free crystal would swell, and a moment is that in the atom's own sphere. A guest's neighbours are the host's atoms up to 0.35 Å beyond its nearest. A lone guest's offset of under 0.1 Å from its site may only be left from a shaken start.", "lab_check": "Pairs of a substitutional and an interstitial guest missed our mark against measurements. For O with Ti, V and Ta in Nb, r²SCAN binds too weakly by 0.19, 0.14 and 0.24 eV (27, 25 and 80%), so its mean error is 37% of their mean binding, where the mark was 30%. The signs and the order are right. Those measurements (Lauf and Altstetter, Acta Metall. 27, 1979) rest on a model of trapping in alloys of a few per cent. No other host, and no interstitial but O, was checked.", "known_errors": "The cell's size is probably the largest error. Going from 108 to 256 atoms moved r²SCAN's binding energy of the closest pair by 0.004 eV (2%) for Al–Al in Cu and 0.005 (10%) for Cu–Cu in Al, but by 0.08 (48%) for Ti–O in Al, whose greatest fell by 0.06 (60%). So one of under about 0.1 eV may be the cell's, even where the methods agree. Relaxing at the coarser settings can leave 0.02 eV, which is 20% of a weak binding of 0.1 eV. In five cases, denser meshes moved r²SCAN's by up to 0.024 eV (at most 14% of a case's largest), and the other two methods', with the shared correction, by up to 0.04 (at most 42%). In two, a higher cutoff with harder datasets moved them by up to 0.008 eV (5%). Those tests moved a lone guest's relaxation volume by up to 1.3 Å³ (20%). A harder search with the same potential, from another seed, found no lower pair in 6 of 6 cases. All these tests were in Al or Cu, but for one of the self-consistent mesh in Mo. Halving the smearing moves a binding energy by 0.005 eV on average (5% of a weak one), and by up to 0.025. No second code has repeated these values.", "host's_volume_per_atom_Å³": {"r²SCAN": 13.56, "PBEsol": 13.33, "RPBE": 13.97}, "lone_guests_in_r²SCAN": {"Mn": {"site": "in place of Ru", "neighbours_Å": "6 Ru at 2.65, 6 Ru at 2.71", "off_its_site_Å": 0.0, "Bader_charge": 0.69, "moment_μB": 3.21, "relaxation_volume_Å³": -0.3, "principal_elastic_dipoles_eV": [-1.1, -1.1, 0.3]}, "H": {"site": "between the sites", "other_sites_tried_eV_above_it": {"off-centre in a vacancy of Ru": 2.34}, "neighbours_Å": "6 Ru at 1.93", "Bader_charge": -0.2, "relaxation_volume_Å³": 2.2, "principal_elastic_dipoles_eV": [4.6, 4.6, 4.8]}}, "pairs": [{"distance_Å": 1.91, "binding_energy_eV": {"r²SCAN": 0.094, "PBEsol": 0.113, "RPBE": 0.092}, "of_which_the_corrections_eV": {"for_images": -0.001, "to_the_densest_mesh": -0.002}, "r²SCAN": {"shared_neighbours": 4, "change_in_relaxation_volume_Å³": -0.2, "host's_largest_move_Å": 0.04, "Mn": {"neighbours_Å": "1 Ru at 2.60, 2 Ru at 2.64, 1 Ru at 2.65, 2 Ru at 2.67, 2 Ru at 2.71, 2 Ru at 2.72, 2 Ru at 2.78", "off_its_site_Å": 0.06, "Bader_charge": 0.71, "moment_μB": 3.18}, "H": {"neighbours_Å": "2 Ru at 1.92, 2 Ru at 1.94, 1 Ru at 1.97", "Bader_charge": -0.25, "moment_μB": 0.0}}}, {"distance_Å": 3.3, "binding_energy_eV": {"r²SCAN": 0.034, "PBEsol": 0.018, "RPBE": 0.023}, "of_which_the_corrections_eV": {"for_images": -0.001, "to_the_densest_mesh": -0.001}, "r²SCAN": {"shared_neighbours": 3, "change_in_relaxation_volume_Å³": -0.1, "host's_largest_move_Å": 0.04, "Mn": {"neighbours_Å": "2 Ru at 2.64, 3 Ru at 2.65, 1 Ru at 2.66, 2 Ru at 2.71, 4 Ru at 2.72", "off_its_site_Å": 0.01, "Bader_charge": 0.69, "moment_μB": 3.23}, "H": {"neighbours_Å": "2 Ru at 1.92, 2 Ru at 1.93, 2 Ru at 1.94", "Bader_charge": -0.2, "moment_μB": 0.0}}}, {"distance_Å": 3.55, "binding_energy_eV": {"r²SCAN": 0.008, "PBEsol": 0.007, "RPBE": 0.007}, "of_which_the_corrections_eV": {"for_images": -0.001, "to_the_densest_mesh": -0.002}, "r²SCAN": {"shared_neighbours": 2, "change_in_relaxation_volume_Å³": -0.1, "host's_largest_move_Å": 0.04, "Mn": {"neighbours_Å": "3 Ru at 2.64, 3 Ru at 2.65, 2 Ru at 2.71, 4 Ru at 2.72", "off_its_site_Å": 0.0, "Bader_charge": 0.69, "moment_μB": 3.21}, "H": {"neighbours_Å": "2 Ru at 1.92, 2 Ru at 1.93, 2 Ru at 1.94", "Bader_charge": -0.2, "moment_μB": 0.0}}}, {"distance_Å": 4.48, "binding_energy_eV": {"r²SCAN": -0.005, "PBEsol": 0.024, "RPBE": 0.008}, "of_which_the_corrections_eV": {"for_images": -0.001, "to_the_densest_mesh": -0.004}, "r²SCAN": {"shared_neighbours": 1, "change_in_relaxation_volume_Å³": -0.2, "host's_largest_move_Å": 0.05, "Mn": {"neighbours_Å": "1 Ru at 2.61, 3 Ru at 2.64, 2 Ru at 2.65, 6 Ru at 2.71", "off_its_site_Å": 0.01, "Bader_charge": 0.68, "moment_μB": 3.17}, "H": {"neighbours_Å": "5 Ru at 1.93, 1 Ru at 1.94", "Bader_charge": -0.2, "moment_μB": 0.0}}}], "greatest_binding_energy_of_these_eV": {"r²SCAN": 0.094, "PBEsol": 0.113, "RPBE": 0.092}, "the_methods'_agreement": {"the_closest_form": "attracts in r²SCAN, PBEsol and RPBE", "each_method's_lowest_form": "attracts in r²SCAN, PBEsol and RPBE", "methods_that_prefer_another_form_than_r²SCAN's_by_over_0.02_eV": "none"}, "pairing_constant": {"about": "The number of pairs over the product of the lone guests' numbers, all three counted per host atom, in a dilute solution at equilibrium. It's summed over the listed forms that bind, each by its number of orientations, and has no vibrational or magnetic entropy, so it's good only to an order of magnitude at best. It's less sure where a lone guest rattles on its site, as F does in Cu, whose 24 orientations could as well count as one. The guests may not move fast enough to reach it.", "log10_at_100_°C": {"r²SCAN": 2.1, "PBEsol": 2.4, "RPBE": 2.1}, "log10_at_400_°C": {"r²SCAN": 1.7, "PBEsol": 1.8, "RPBE": 1.7}}, "atoms_near_r²SCAN's_lowest_pair_Å": "Mn 0.00 0.00 0.00; H 0.00 -1.58 -1.08; Ru 1.38 -0.81 -2.19; Ru -1.38 -0.81 -2.19; Ru 1.38 -2.41 -0.01; Ru -1.38 -2.41 -0.01; Ru 0.00 -3.20 -2.18; Ru 0.00 1.52 2.11; Ru 1.35 -0.82 2.11; Ru -1.35 -0.82 2.11; Ru 0.00 1.52 -2.17; Ru -1.36 2.30 -0.03; Ru 1.36 2.30 -0.03; Ru 2.72 -0.04 -0.03; Ru -2.72 -0.04 -0.03; Ru 2.71 -3.18 -2.17; Ru -2.71 -3.18 -2.17; Ru 0.00 -4.74 -0.03", "doubts": ["Some of these results are doubtful; see the notes after them."], "notes_on_the_results": {"doubts": ["The methods' moments differ by over 1 μB in the lone Mn, the pair at 1.91 Å, the pair at 3.30 Å, the pair at 3.55 Å and the pair at 4.48 Å. r²SCAN tends to overstate moments in metals, but any of them may also have missed its lowest state.", "In the pair at 1.91 Å and the pair at 3.55 Å, r²SCAN magnetises the host throughout the cell, which may be its error, and which a larger cell would change."]}, "run_times": ["a reference's energy against its size, by r²SCAN in VASP (2 atoms): 155 s on 32 vCPUs (AMD EPYC).", "a reference's energy against its size, by PBEsol in VASP (2 atoms): 89 s on 32 vCPUs (AMD EPYC).", "a reference's energy against its size, by RPBE in VASP (2 atoms): 108 s on 32 vCPUs (AMD EPYC).", "a relaxation by r²SCAN at the quick settings, in VASP, 11 runs (96 to 97 atoms): 1,445 to 20,194 s each on 32 vCPUs (AMD EPYC).", "the strained host, for its stiffness, by r²SCAN in VASP, 6 runs (2 atoms): 556 to 1,048 s each on 32 vCPUs (AMD EPYC).", "tests of the perfect cell for a distortion and a moment, by r²SCAN in VASP (96 atoms): 9,716 s on 32 vCPUs (AMD EPYC).", "a single point by r²SCAN at the final settings, and on a denser mesh with its density held, in VASP, 9 runs (96 to 97 atoms): 3,236 to 36,538 s each on 32 vCPUs (AMD EPYC, Intel Xeon).", "a search with the learned potential PET-MAD, 6 runs: 27 to 299 s each on 8 vCPUs (AMD EPYC, Intel Xeon).", "a single point by PBEsol at the final settings, in VASP, 7 runs (96 to 97 atoms): 826 to 14,948 s each on 32 vCPUs (AMD EPYC, Intel Xeon).", "a single point by RPBE at the final settings, in VASP, 7 runs (96 to 97 atoms): 623 to 21,161 s each on 32 vCPUs (AMD EPYC, Intel Xeon)."]}